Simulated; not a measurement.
{"material": "amorphous SiO₂/largely crystalline HfO₂ with an oxide layer of 75% Ba and 25% Eu", "family": "dipole layers between amorphous silica and largely crystalline hafnia", "design": {"dopant": "Eu", "codopant": "Ba", "share": 75}, "added_cations_1e14_per_cm2": {"Ba": 5.44, "Eu": 1.81}, "method": "Learned potentials made this structure. NEP89 quenched the two films, and PET-MAD relaxed them, and then, with every mass set to 25 u, melted the middle of the stack at 5000 K, held it at 3200 K for 4.5 ps, cooled it to 1400 K in 9 ps and then to 100 K, and relaxed it. r²SCAN in VASP at 420 eV (PAW, Γ point, dipole correction) then relaxed it for up to 12 steps, towards 0.12 eV/Å. Atoms tagged 0 stayed where the potentials put them, and those tagged 2 moved as one body. A threshold shift is the vacuum step of a blank, which is the same stack with a layer of HfO₂, less this stack's. The learned potential is poor for open 4f shells, so it melted Y in place of Eu, and only the DFT relaxation tells the two apart. There Eu is trivalent, with its 4f electrons held in the core, so their levels are left out of the gap. Our DFT code has no PAW file of Eu, Gd or Yb with 4f in the core, so VASP calculated these cells. The undoped ones are our DFT code's.", "check_against_measurements": "This method missed its check: for six elements, differences between mean shifts were 0.32 V off, where 0.25 was allowed and predicting no change gives 0.44. That supports a large change's direction, and not its size. The other quantities are unchecked. No measured shift was compared for Ba. No measured shift was compared for Eu.", "limits": "There is no silicon channel, gate metal or fixed charge, and the layer was put at the interface by hand. The potentials have no explicit long-range electrostatics. PET-MAD's energies favour large dipoles more than r²SCAN's do, so it probably exaggerates differences between layers. The slab's free faces can set its gap. The melt's height is fixed by an assumed volume for each oxide, which the added thickness mostly repeats.", "note": "This is one small glass. Its step scatters from glass to glass by 0.6 to 1.2 V, depending on the layer, so only the mean of many is a prediction. A state's shares are of its weight inside VASP's PAW spheres, and another division would give other shares.", "zero_of_the_shifts": "The blank only adds HfO₂ to HfO₂, which should shift nothing, yet its vacuum step lies 0.26 ± 0.05 V from that of the stack with no layer, for an unknown cause. So the zero of these shifts is unsure by about that much, and those from the blank were mostly more negative than the measured ones.", "threshold_shift_of_all_cells_V": {"mean": -1.198, "standard_error": 0.086, "cells": 127, "mean_from_the_stack_with_no_layer": -0.934}, "r2SCAN": {"vacuum_step_hafnia_less_silica_eV": -2.113, "slab_gap_eV": 3.07, "highest_filled_state_shares": {"O": 0.99, "Si": 0.01, "Hf": 0.0, "Eu": 0.0, "Ba": 0.0}, "lowest_empty_state_shares": {"O": 0.27, "Si": 0.03, "Hf": 0.5, "Eu": 0.12, "Ba": 0.07}, "threshold_shift_V": 0.817, "largest_force_left_eV_per_angstrom": 0.144, "dopants": {"Ba": {"effective_coordination_number": 5.37, "oxygen_bond_angstrom": 2.696, "share_of_its_oxygens_on_Si": 0.69, "share_of_its_oxygens_on_Hf": 0.38}, "Eu": {"effective_coordination_number": 5.01, "oxygen_bond_angstrom": 2.282, "share_of_its_oxygens_on_Si": 0.67, "share_of_its_oxygens_on_Hf": 0.22}}, "Si_O_Si_bridges": 40, "oxygens_on_one_Si": 16, "O_O_bonds": 0}, "structure_from_the_learned_potentials": {"cell_angstrom": [10.5, 10.5, 29.0], "elements": "O O Si O O O O Si O O O Si O O O Si O Si Si O O O O O O O Si O Si Si O O O Si O O Si O Si O Si O O O O Si O O Si O Si O O O O Si O O Si O O Si Si O O Si Si O Si Si O O O O Hf O O O O O O O O O Hf Hf O Hf Hf O O Hf O Hf O O O Hf O Hf Hf O O O O O O Hf Hf O O O Hf Hf O O Hf O Hf O O Hf O O O Hf O O O O Hf Hf O Hf O O O Hf O O O O Hf Hf Eu O O O Ba Eu Ba O Ba O O Ba Ba O O O Ba", "tags": "10001001100001100100101100100110101011111001100111110011100001001111001122121112221222121112211211212121222122111212121122221221111222112111212111111111111111111", "positions_angstrom": [[6.442, 9.247, 9.594], [10.329, 9.98, 5.226], [3.38, 1.358, 5.929], [6.757, 5.049, 8.123], [0.964, 9.862, 9.722], [6.169, 8.656, 5.426], [4.841, 9.188, 7.608], [4.448, 9.244, 12.138], [4.597, 4.054, 14.395], [3.032, 5.545, 5.001], [8.821, 7.913, 5.302], [7.364, 7.682, 5.97], [7.902, 3.769, 6.154], [8.051, 7.258, 10.119], [2.833, 1.641, 9.992], [0.332, 0.782, 6.045], [10.494, 8.426, 7.335], [4.082, 2.073, 8.948], [10.331, 9.633, 8.424], [9.469, 2.91, 8.15], [9.141, 5.011, 10.414], [4.723, 3.605, 8.75], [1.48, 7.672, 13.877], [7.061, 0.418, 7.687], [10.488, 4.592, 6.446], [1.016, 7.548, 5.036], [9.989, 3.825, 9.545], [3.54, 8.05, 5.664], [9.413, 3.357, 6.59], [2.916, 7.817, 14.541], [6.684, 7.388, 14.506], [0.295, 0.471, 7.648], [8.895, 6.822, 12.544], [10.304, 8.426, 5.704], [3.409, 6.186, 14.733], [1.853, 0.997, 5.609], [2.08, 0.283, 10.609], [6.714, 3.55, 10.382], [1.411, 2.918, 15.857], [2.229, 4.078, 13.193], [8.206, 7.115, 14.158], [9.912, 2.078, 5.722], [6.963, 6.157, 5.666], [4.134, 5.613, 12.263], [0.782, 4.642, 8.928], [3.625, 4.202, 5.767], [1.872, 6.428, 7.167], [5.14, 7.905, 11.572], [7.686, 8.386, 9.056], [5.162, 0.927, 9.369], [5.918, 4.477, 9.385], [10.213, 2.749, 10.704], [3.558, 1.579, 7.536], [3.666, 2.724, 5.078], [0.245, 3.916, 15.355], [5.843, 10.248, 8.397], [1.347, 0.794, 11.976], [4.324, 0.111, 5.462], [2.386, 6.914, 5.683], [5.187, 4.408, 6.135], [7.48, 7.823, 7.569], [5.317, 6.324, 11.443], [4.714, 9.126, 6.007], [2.556, 3.998, 6.991], [5.187, 5.839, 9.922], [8.228, 6.095, 11.222], [3.509, 4.956, 13.572], [9.182, 8.355, 14.648], [6.7, 4.818, 6.512], [1.29, 4.928, 7.403], [6.785, 5.767, 11.894], [8.977, 9.424, 9.243], [6.453, 5.652, 23.934], [1.203, 8.406, 22.174], [1.423, 0.44, 19.868], [1.195, 5.679, 21.983], [2.797, 8.286, 16.09], [2.957, 9.665, 20.361], [8.657, 5.707, 14.865], [4.707, 8.408, 22.162], [4.706, 0.433, 21.977], [6.454, 0.402, 23.93], [9.954, 4.616, 20.311], [2.951, 5.654, 23.928], [9.956, 9.526, 22.471], [8.201, 1.689, 23.567], [3.235, 1.444, 19.207], [8.202, 6.938, 23.564], [10.028, 8.534, 18.818], [8.639, 2.466, 17.082], [1.042, 4.659, 18.3], [4.703, 1.691, 23.561], [4.702, 3.157, 22.172], [4.748, 0.127, 19.738], [0.862, 2.321, 19.695], [9.953, 8.091, 23.999], [4.542, 9.398, 18.213], [8.034, 0.419, 19.785], [6.451, 8.094, 23.986], [4.746, 5.716, 19.704], [4.703, 6.943, 23.556], [6.347, 3.945, 16.52], [6.451, 2.843, 23.996], [6.452, 4.346, 20.216], [1.199, 3.154, 22.171], [9.95, 5.649, 23.934], [8.209, 8.403, 22.174], [8.243, 6.031, 19.784], [9.948, 4.273, 22.464], [9.95, 2.841, 23.992], [4.352, 6.464, 17.54], [1.062, 7.268, 18.267], [1.158, 5.934, 19.897], [2.95, 4.274, 22.464], [6.367, 6.821, 19.54], [2.956, 8.093, 23.985], [2.949, 8.198, 18.107], [9.956, 0.401, 23.943], [9.918, 3.284, 18.562], [2.83, 4.429, 20.28], [2.95, 2.842, 23.991], [2.956, 9.526, 22.46], [8.208, 0.427, 21.986], [4.704, 5.678, 21.979], [9.981, 7.195, 20.324], [1.201, 1.69, 23.563], [2.957, 0.402, 23.928], [0.94, 2.251, 17.278], [8.618, 9.955, 18.121], [6.492, 9.732, 20.367], [6.813, 3.257, 18.469], [6.453, 4.274, 22.466], [8.199, 3.15, 22.171], [1.2, 6.94, 23.563], [8.465, 2.325, 19.624], [9.124, 2.141, 13.87], [8.2, 5.677, 21.982], [2.546, 3.232, 18.638], [2.825, 3.633, 16.46], [3.082, 6.941, 19.775], [1.198, 0.431, 21.982], [1.217, 9.753, 18.24], [6.46, 9.526, 22.461], [4.558, 4.787, 16.369], [8.379, 3.63, 15.272], [8.71, 7.238, 18.113], [3.142, 9.639, 11.156], [3.827, 8.824, 13.645], [0.071, 8.799, 12.299], [0.447, 2.675, 12.833], [7.674, 1.36, 10.36], [1.62, 1.756, 14.756], [9.885, 0.339, 15.887], [4.588, 3.99, 18.372], [6.199, 1.359, 18.919], [6.604, 8.171, 16.996], [0.356, 6.409, 15.905], [8.344, 4.665, 18.306], [9.978, 10.017, 20.316], [5.352, 0.026, 12.336], [3.891, 1.672, 13.42]]}, "structure_after_r2SCAN": {"cell_angstrom": [10.5, 10.5, 29.0], "elements": "O O Si O O O O Si O O O Si O O O Si O Si Si O O O O O O O Si O Si Si O O O Si O O Si O Si O Si O O O O Si O O Si O Si O O O O Si O O Si O O Si Si O O Si Si O Si Si O O O O Hf O O O O O O O O O Hf Hf O Hf Hf O O Hf O Hf O O O Hf O Hf Hf O O O O O O Hf Hf O O O Hf Hf O O Hf O Hf O O Hf O O O Hf O O O O Hf Hf O Hf O O O Hf O O O O Hf Hf Eu O O O Ba Eu Ba O Ba O O Ba Ba O O O Ba", "tags": "10001001100001100100101100100110101011111001100111110011100001001111001122121112221222121112211211212121222122111212121122221221111222112111212111111111111111111", "positions_angstrom": [[6.48, 9.245, 9.605], [10.329, 9.98, 5.226], [3.38, 1.358, 5.929], [6.757, 5.049, 8.123], [1.094, 9.771, 9.621], [6.169, 8.656, 5.426], [4.841, 9.188, 7.608], [4.573, 9.135, 12.094], [4.784, 3.762, 14.198], [3.032, 5.545, 5.001], [8.821, 7.913, 5.302], [7.364, 7.682, 5.97], [7.902, 3.769, 6.154], [8.056, 7.183, 10.06], [2.954, 1.55, 10.005], [0.332, 0.782, 6.045], [10.494, 8.426, 7.335], [4.152, 2.051, 8.925], [10.331, 9.633, 8.424], [9.469, 2.91, 8.15], [9.158, 4.906, 10.358], [4.723, 3.605, 8.75], [1.82, 7.197, 13.622], [7.185, 0.211, 7.568], [10.488, 4.592, 6.446], [1.016, 7.548, 5.036], [10.01, 3.752, 9.495], [3.54, 8.05, 5.664], [9.413, 3.357, 6.59], [3.142, 7.526, 14.429], [7.051, 7.668, 14.257], [0.295, 0.471, 7.648], [9.086, 6.701, 12.405], [10.304, 8.426, 5.704], [3.708, 5.908, 14.686], [1.853, 0.997, 5.609], [2.186, 0.178, 10.539], [6.752, 3.472, 10.36], [1.422, 2.56, 15.644], [2.366, 3.867, 13.165], [8.496, 7.078, 13.992], [9.912, 2.078, 5.722], [6.963, 6.157, 5.666], [4.226, 5.505, 12.196], [0.799, 4.621, 8.928], [3.625, 4.202, 5.767], [1.872, 6.428, 7.167], [5.264, 7.811, 11.539], [7.716, 8.375, 9.051], [5.311, 0.96, 9.266], [5.963, 4.415, 9.369], [10.263, 2.636, 10.603], [3.558, 1.579, 7.536], [3.666, 2.724, 5.078], [0.266, 3.568, 15.123], [5.935, 10.212, 8.348], [1.39, 0.597, 11.894], [4.324, 0.111, 5.462], [2.386, 6.914, 5.683], [5.187, 4.408, 6.135], [7.48, 7.823, 7.569], [5.425, 6.236, 11.419], [4.714, 9.126, 6.007], [2.556, 3.998, 6.991], [5.269, 5.793, 9.905], [8.29, 6.02, 11.141], [3.68, 4.722, 13.459], [9.675, 8.131, 14.46], [6.7, 4.818, 6.512], [1.29, 4.928, 7.403], [6.886, 5.69, 11.9], [9.036, 9.373, 9.32], [6.566, 5.267, 23.612], [1.315, 8.021, 21.851], [1.512, 0.09, 19.59], [1.307, 5.294, 21.66], [2.905, 7.966, 15.964], [3.056, 9.262, 20.018], [8.699, 5.628, 14.742], [4.819, 8.023, 21.839], [4.818, 0.048, 21.654], [6.566, 0.017, 23.607], [10.063, 4.24, 20.014], [3.063, 5.269, 23.605], [10.068, 9.141, 22.148], [8.314, 1.304, 23.244], [3.316, 1.068, 18.967], [8.314, 6.553, 23.241], [10.111, 8.155, 18.524], [8.652, 2.154, 16.814], [1.151, 4.288, 18.017], [4.815, 1.306, 23.238], [4.814, 2.772, 21.849], [4.868, -0.217, 19.442], [0.951, 1.955, 19.426], [10.065, 7.706, 23.676], [4.648, 9.071, 17.931], [8.14, 0.04, 19.486], [6.563, 7.709, 23.663], [4.851, 5.334, 19.404], [4.815, 6.558, 23.233], [6.418, 3.612, 16.315], [6.563, 2.458, 23.672], [6.554, 3.953, 19.913], [1.311, 2.769, 21.848], [10.062, 5.264, 23.612], [8.321, 8.018, 21.851], [8.341, 5.664, 19.508], [10.06, 3.888, 22.141], [10.062, 2.456, 23.669], [4.566, 6.035, 17.366], [1.154, 6.907, 17.998], [1.258, 5.565, 19.597], [3.062, 3.889, 22.141], [6.476, 6.44, 19.362], [3.069, 7.708, 23.662], [2.975, 7.971, 17.989], [10.069, 0.016, 23.62], [9.999, 2.927, 18.288], [2.928, 4.059, 19.991], [3.063, 2.458, 23.668], [3.068, 9.141, 22.137], [8.321, 0.042, 21.663], [4.816, 5.293, 21.656], [10.089, 6.824, 20.036], [1.314, 1.305, 23.24], [3.07, 0.017, 23.605], [0.956, 1.883, 17.047], [8.731, 9.599, 17.83], [6.595, 9.366, 20.058], [6.941, 2.865, 18.186], [6.565, 3.89, 22.143], [8.312, 2.765, 21.848], [1.312, 6.555, 23.24], [8.578, 1.937, 19.334], [9.002, 1.956, 13.527], [8.313, 5.292, 21.659], [2.624, 2.846, 18.39], [2.879, 3.213, 16.187], [3.168, 6.564, 19.496], [1.311, 0.046, 21.659], [1.326, 9.389, 17.988], [6.572, 9.141, 22.138], [4.622, 4.402, 16.199], [8.359, 3.463, 15.016], [8.767, 6.883, 17.879], [3.255, 9.534, 11.13], [3.984, 8.67, 13.613], [0.51, 8.385, 11.986], [0.489, 2.511, 12.679], [7.604, 1.236, 10.763], [1.568, 1.384, 14.559], [9.774, 0.04, 15.505], [4.639, 3.555, 18.123], [6.312, 0.98, 18.628], [6.656, 7.796, 16.79], [0.578, 6.066, 15.622], [8.449, 4.31, 18.033], [10.08, 9.633, 20.015], [5.475, -0.072, 12.297], [3.906, 1.39, 13.524]]}, "run_times": ["melt and quench of 2 cells with the learned potential PET-MAD, 64 runs (161 atoms): 1,944 to 5,264 s each on 4 vCPUs (AMD EPYC, Intel Xeon).", "r²SCAN relaxation in VASP, 128 runs (161 atoms): 1,142 to 6,429 s each on 16 vCPUs (AMD EPYC, Intel Xeon).", "HSE06 single point in VASP, 4 runs (161 atoms): 1,401 to 2,580 s each on 16 vCPUs (AMD EPYC)."]}